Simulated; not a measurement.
{"formula": "TlMgAsI6", "space_group": "P312", "property": "orbital make-up of the electronic states", "method": {"name": "r²SCAN+rVV10, with Löwdin's projections of the states", "program": "our DFT code", "known_error": "In our tests on 61 crystals, our DFT code and VASP agreed within 0.05 eV on a centre and 1 point on a share nine times in ten, but another choice of orbitals often changes a share by 10 to 60% of itself, and typically moves a centre by 0.1 eV, or by 0.3 for an early metal's d and 0.7 for a metal's p."}, "notes": ["Our DFT code projects the states on free atoms' orbitals, made orthogonal by Löwdin's method, and our own script averages over energy, so counts and shares are approximate.", "A shell's centre is the mean energy of the middle 80% of its filled states, over all its element's atoms, and its marks are the means around their 10% and 90% points. Its count includes its share of the bonds, so a formally empty shell has one too.", "Energies are from the valence-band top, and states are counted down to −17 eV. A shell may have gaps between its marks, so its centre is a mean and needn't be a level. Weight in a distant band can pull a mark far out, and the centre too.", "The shares of the highest filled and the lowest empty state are means over any states that are degenerate with them. Those within 0.3 eV can differ, since a flatter band nearby can outweigh that state.", "The rest of the states lies in shells that aren't named, such as most elements' outer s, or in no orbital, as between the atoms. Most metals' empty p shells aren't projected on, so their neighbours' counts and shares take in part of that weight.", "These states are calculated without spin–orbit coupling, which would split I 5p and Tl 6p.", "The remaining notes are on the crystal's structure and ground state.", "Without spin–orbit coupling, the gap in r²SCAN+rVV10 of a halide of Tl or Pb is typically about 10% too narrow.", "With spin–orbit coupling a gap in r²SCAN+rVV10 is usually too narrow, so it needn't be nearer the real one than the gap without."], "structure": {"cell": {"a": 7.419, "c": 7.421}, "sites": [["Tl", "1a", 0, 0, 0], ["Mg", "1d", "1/3", "2/3", 0.5], ["As", "1f", "2/3", "1/3", 0.5], ["I", "6l", 0.3691, 0.0035, 0.7256]], "relaxed_in": "r²SCAN+rVV10", "starting_structure": "a calculated one from the Alexandria database"}, "values": {"filled_shells": {"Tl 6s": {"electrons_per_atom": 2.0, "centre_eV": -3.94, "lower_mark_eV": -5.0, "upper_mark_eV": -0.3}, "Tl 6p": {"electrons_per_atom": 1.0, "centre_eV": null, "lower_mark_eV": null, "upper_mark_eV": -1.1}, "As 4s": {"electrons_per_atom": 2.0, "centre_eV": -10.1, "lower_mark_eV": -13.2, "upper_mark_eV": -2.5}, "As 4p": {"electrons_per_atom": 2.7, "centre_eV": null, "lower_mark_eV": null, "upper_mark_eV": -2.3}, "I 5p": {"electrons_per_atom": 5.3, "centre_eV": -1.59, "lower_mark_eV": -3.7, "upper_mark_eV": -0.5}}, "shares_within_0.3_eV_of_the_valence_band_top_percent": {"I 5p": 79, "Tl 6s": 15, "As 4s": 3, "As 4p": 1, "the rest": 2}, "shares_within_0.3_eV_of_the_conduction_band_bottom_percent": {"As 4p": 46, "I 5p": 31, "Tl 6p": 13, "the rest": 10}, "shares_of_the_highest_filled_state_percent": {"I 5p": 77, "Tl 6s": 22, "the rest": 1}, "shares_of_the_lowest_empty_state_percent": {"As 4p": 47, "I 5p": 27, "Tl 6p": 15, "the rest": 11}}, "ground_state": {"method": "r²SCAN+rVV10", "program": "our DFT code", "energy_above_hull_meV_per_atom": 49, "magnetic_order": "none"}, "notes_on_the_results": {"notes": ["Part of Tl 6p lies far down, among the s bands, which pull its lower mark down to −12.0 eV, and can pull its centre too, which comes out at −3.92 eV, so neither is given as a value.", "Part of As 4p lies far down, among the s bands, which pull its lower mark down to −9.6 eV, and can pull its centre too, which comes out at −3.98 eV, so neither is given as a value."]}, "run_times": {"this_property": ["Our DFT code, r²SCAN+rVV10 single point with density of states (9 atoms, 4×4×4 k-mesh, 648-point k-mesh for the density of states): 38 s on 16 vCPUs (Intel Xeon)."]}}